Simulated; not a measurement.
{"formula": "TlNiRhCl6", "space_group": "P312", "property": "electric field gradients and quadrupole couplings", "method": {"name": "r²SCAN+U+rVV10 (U = 2.4 eV on Ni)", "program": "our DFT code", "known_error": "In our tests on 74 crystals, none a known magnet or with a U, 83 quadrupole couplings lay typically 10% from the measured ones, but small ones can be far off, and in four salts with nearly degenerate d orbitals Fe's Mössbauer splittings were mostly 1.6 to 3 times too large."}, "notes": ["The gradients are for atoms at rest. Vzz is the tensor's principal value of largest size. A coupling is the size of eQVzz/h, for the isotope's tabulated quadrupole moment Q (Stone, IAEA, INDC(NDS)-0833, 2021).", "Spin–orbit coupling is left out, which can move the gradients at and beside Tl. In our tests it moved some heavy elements' by next to nothing, and Bi's in Bi₂Se₃ by over half.", "The gradient at Ni is less sure than the known error says. In our repeats of gradients over 0.3 × 10²¹ V/m² that passed our other checks, our DFT code's and VASP's sizes differed by over a quarter at 17 of 48 sites of Ni and 12 of 44 of Ir, against 4% of all others.", "We haven't compared a gradient at Tl with measurement, so the known error doesn't cover it.", "The gradients are those of the magnetic state, whose order, uneven filling of the orbitals or slight distortion can give a site a gradient or an asymmetry that the structure's symmetry forbids. Where it makes a site's atoms differ, the largest is given. An NQR line leaves out the hyperfine field of that order, which would split it.", "The remaining notes are on the crystal's structure and ground state.", "In our tests on five chlorides and bromides, the gap in r²SCAN with a U was up to 1.5 eV too narrow.", "r²SCAN+U+rVV10 can choose the wrong magnetic order, or give one to a crystal that really has none."], "caution": "Some of these results are doubtful; see the notes after them.", "values": {"sites": {"Tl": {"Vzz_1e21_V_per_m2": -9.86, "asymmetry": 0.0}, "Ni": {"Vzz_1e21_V_per_m2": 0.57, "asymmetry": 0.0, "isotope": "61Ni", "quadrupole_coupling_size_MHz": 2.24, "highest_NQR_line_MHz": 1.12}, "Rh": {"Vzz_1e21_V_per_m2": 0.67, "asymmetry": 0.0}, "Cl": {"Vzz_1e21_V_per_m2": 15.8, "asymmetry": 0.97, "isotope": "35Cl", "quadrupole_coupling_size_MHz": 31.3, "highest_NQR_line_MHz": 17.9}}}, "structure": {"cell": {"a": 6.12, "c": 7.11}, "sites": [["Tl", "1a", 0, 0, 0], ["Ni", "1d", "1/3", "2/3", 0.5], ["Rh", "1f", "2/3", "1/3", 0.5], ["Cl", "6l", 0.3647, 0.0073, 0.6882]], "relaxed_in": "r²SCAN+U+rVV10 (U = 2.4 eV on Ni)", "starting_structure": "a calculated one from the Alexandria database"}, "ground_state": {"method": "r²SCAN+U+rVV10", "program": "our DFT code", "energy_above_hull_meV_per_atom": 44, "magnetic_order": "antiferromagnetic", "kind_of_order_is_decided_in_this_method": false}, "notes_on_the_results": {"notes": ["By Löwdin's projections, Cl's p orbital along the axis of Vzz holds 1.62 electrons, and the two across it 1.90 each on average. These counts move charge from anions to cations, so they compare only between sites with like neighbours, and to about 0.03 electron. In our tests such counts followed large changes of a gradient, but not always those of about 10%.", "Where the asymmetry is near 1, Vzz's sign and axis say little.", "The remaining notes are on the crystal's structure and ground state.", "The magnetic order is undecided, since the lowest states are too close to rank with confidence."]}, "run_times": {"this_property": ["Our DFT code, r²SCAN+U+rVV10 single point with electric field gradients (18 atoms, 96 k-points, spin-polarised): 1.9 min on 16 vCPUs (Intel Xeon).", "Our DFT code, r²SCAN+U+rVV10 single point (18 atoms, 96 k-points, spin-polarised): 82 s on 16 vCPUs (Intel Xeon).", "Together these used 53 vCPU-minutes."]}}